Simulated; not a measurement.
{"property": "how strain changes a hop's barrier", "host": "quartz-type GeO2", "formula": "GeO2", "defect": "an interstitial Pt", "symbol": "Pt_i", "method": "Plane-wave PAW DFT, in a supercell of 126 sites with one k-point away from Γ, Gaussian smearing of 0.01 eV and no symmetry, at 0 K and without vibrations, dispersion or spin–orbit coupling. The starts are the lowest form and the highest saddle of the lowest path for long-range travel that a search with elastic bands had found in r²SCAN, without strain and with an older build. r²SCAN relaxed the atoms to 0.005 eV/Å without strain, and to 0.01 at each strain of the series. The saddle, to twice those forces, came from a minimum-mode search that tested its curvature and order once but not its ends, and was mostly followed by relaxations across that mode and our own Newton steps along it. HSE06 and PBEsol each moved the atoms again, without strain. Each method has its own lattice and elastic constants, and its cutoff's middle is 570 eV in r²SCAN, 510 eV in HSE06 and 510 eV in PBEsol. Each relaxed cell was searched for lower electronic states. A strained one starts from the unstrained structure and magnetic order, so another form may come lower under strain. Dipoles come from the stress less the perfect supercell's, averaged over the defect's own symmetry. Charged formation energies have Kumagai and Oba's correction, with r²SCAN's static permittivity and its slope in the strain. Their dipoles take the band edge's own slope, in place of the program's estimated offset. A barrier is a plain difference of energies.", "known_error": "This kind missed its check against measurements. The main methods missed five measured migration volumes, all small, by 93% of their mean size on average. Only one was in a host with a gap, germanium, where r²SCAN has the right sign but over twice the size. No saddle's anisotropy was checked. A migration volume can depend on the supercell's size, mostly in oxides and Ge. In r²SCAN a larger supercell changed 13 of 77 migration volumes by over 10% and 0.5 Å³, with a median of 19% among those. Ten of them were among the 32 in oxides, and two among the five in Ge.", "definitions": "Strain and stress are positive in tension. The conventional cell's a lies along x and its b in the plane of x and y, and tensors are listed as xx, yy, zz, yz, xz and xy. The elastic dipole is minus the formation energy's slope in the strain, with the atoms' chemical potentials fixed. The relaxation volume is that energy's slope in the pressure, where 1 Å³ is 6.24 meV/GPa. It's the crystal's change of volume at a fixed number of sites. An atom's listed neighbours are only its nearest, and may leave out bonds that are over about a tenth longer. A charged defect's values depend on where its electrons go, and have the Fermi level tied to the valence band's top unless they name the conduction band. Where a strain splits either edge, dipoles and slopes take its mean. The barrier is the saddle's energy over the lowest form's, which needn't lie beside it, and leaves out the defect's formation. The migration dipole is the saddle's less the mean over the lowest form's orientations, and a positive migration volume means that pressure raises the barrier. Under biaxial strain the crystal is a film on the named plane with a free face, and under uniaxial stress a bar along the named direction with free sides, both by linear elasticity. Planes or directions that are alike in r²SCAN are listed apart where another method tells them apart. They may be alike only by chance. Otherwise that method's state has less symmetry, or a slight distortion was averaged away in r²SCAN, and then which of them is singled out is arbitrary. Slopes are for the printed orientation under each equivalent plane or direction. The series takes at each sign the one that lowers the energy most, as if the defect could turn, and does so for the form and the saddle separately, so it gives the easiest copy of this hop, which needn't be enough for long-range travel. The barrier's slopes hold only while a strain splits the lowest form's orientations by less than kT.", "notes": ["Another saddle on the path lay within 0.15 eV of this one, and could become the highest under strain.", "This charge needn't be the stable one at a given Fermi level.", "Without strain, one such path runs only along one line, or any equivalent one, and the search found none as low that spreads further."], "host_crystal": {"space_group": "P3_121", "a_b_c_Å": {"r²SCAN": [4.987, 4.987, 5.675], "HSE06": [5.066, 5.066, 5.698], "PBEsol": [4.989, 4.989, 5.691]}, "volume_per_atom_Å3": {"r²SCAN": 13.58, "HSE06": 14.07, "PBEsol": 13.63}, "bulk_modulus_GPa": {"r²SCAN": 40, "HSE06": 37, "PBEsol": 36}, "elastic_constants_in_r²SCAN_GPa": {"C11": 62, "C12": 24, "C13": 25, "C33": 111, "C44": 34, "C66": 19}, "band_gap_eV": {"r²SCAN": 4.22, "HSE06": 5.51, "PBEsol": 3.38}, "gap_under_pressure_meV_per_GPa": {"r²SCAN": 41.7, "HSE06": 56.0, "PBEsol": 31.1}}, "lowest_form": {"charge": 2, "net_spin_μB": 0, "structure_in_r²SCAN": {"point_group_within_0.1_Å": "2", "in_words": "One Pt lies between the sites, with 4 O at 2.03 to 2.12 Å and 1 Ge at 2.81 Å. The host's other largest moves are O by 0.60 Å and O by 0.59 Å.", "nearest_atoms_Å": ["Pt 0.00 0.00 0.00", "O 1.77 0.82 0.55", "O -1.60 -1.13 -0.54", "O -1.04 -0.22 1.83", "O 0.71 0.81 -1.83", "Ge -2.58 -0.66 0.92"]}, "Bader_charges_and_volumes_in_r²SCAN": "Pt +0.91 e and 17.5 Å³; the perfect host's Ge +2.56 e and 7.6 Å³; the perfect host's O -1.28 e and 16.6 Å³", "elastic_dipole_eV": {"r²SCAN": [3.7, 0.1, 2.4, 0.4, 0.8, 3.1], "HSE06": [2.7, -1.1, 0.9, 0.5, 0.8, 3.3], "PBEsol": [3.2, 0.0, 2.1, 0.3, 0.5, 2.7]}, "relaxation_volume_Å3": {"r²SCAN": 8.1, "HSE06": 3.5, "PBEsol": 7.5}, "relaxation_volume_with_the_Fermi_level_at_the_conduction_band_Å3": {"r²SCAN": 21.4, "HSE06": 21.5, "PBEsol": 17.4}}, "saddle": {"charge": 2, "net_spin_μB": 0, "structure_in_r²SCAN": {"point_group_within_0.1_Å": "1", "in_words": "One Pt lies between the sites, with 3 O at 1.96 to 2.00 Å. The host's other largest moves are Ge by 0.42 Å, Ge by 0.39 Å, O by 0.35 Å and O by 0.33 Å.", "nearest_atoms_Å": ["Pt 0.00 0.00 0.00", "O -0.40 -1.87 -0.41", "O -0.15 1.76 -0.92", "O 0.76 1.26 1.36", "Ge 0.92 2.71 0.25", "Ge -2.09 -2.21 0.27"]}, "Bader_charges_and_volumes_in_r²SCAN": "Pt +0.89 e and 20.1 Å³", "elastic_dipole_eV": {"r²SCAN": [5.7, 3.9, 4.2, 2.7, -0.6, 1.5], "HSE06": [4.4, 3.3, 3.1, 2.6, -0.9, 1.4], "PBEsol": [5.3, 3.4, 4.0, 2.5, -0.9, 1.1]}, "relaxation_volume_Å3": {"r²SCAN": 18.8, "HSE06": 16.0, "PBEsol": 19.1}, "relaxation_volume_with_the_Fermi_level_at_the_conduction_band_Å3": {"r²SCAN": 32.1, "HSE06": 33.9, "PBEsol": 29.0}}, "hop": {"largest_moves_between_its_ends": "Pt by (-0.1, -0.1, 1.4) Å and O by (0.4, 0.4, 0.6) Å", "barrier_eV": {"r²SCAN": 1.04, "HSE06": 0.99, "PBEsol": 1.08}, "migration_dipole_eV": {"r²SCAN": [3.7, 2.0, 1.8, 2.7, -0.6, 1.5], "HSE06": [3.6, 2.5, 2.2, 2.6, -0.9, 1.4], "PBEsol": [3.7, 1.8, 1.9, 2.5, -0.9, 1.1]}, "migration_volume_Å3": {"r²SCAN": 10.7, "HSE06": 12.4, "PBEsol": 11.6}, "slopes_of_the_barrier": {"meV_per_%_of_biaxial_strain": {"(0 0 1)": {"r²SCAN": -49, "HSE06": -51, "PBEsol": -47}}, "meV_per_%_of_strain_under_uniaxial_stress": {"[1 0 0]": {"r²SCAN": -29, "HSE06": -29, "PBEsol": -28}, "[1 1 0]": {"r²SCAN": -28, "HSE06": -29, "PBEsol": -22}, "[0 1 0]": {"r²SCAN": 7, "HSE06": 0, "PBEsol": 4}}}, "classical_rates_with_an_assumed_prefactor_of_1e13_per_s": {"at_400_°C": {"log10_of_hops_per_s": {"r²SCAN": 5.2, "HSE06": 5.6, "PBEsol": 4.9}, "factor_at_1_GPa_of_pressure": {"r²SCAN": 0.32, "HSE06": 0.26, "PBEsol": 0.29}, "range_of_the_methods_in_decades": 0.6}}}, "agreement_of_the_methods": "Each of the defect's volumes and slopes has 3 methods. Of the 8 that aren't close to zero, they agree on every sign, and their range is a median 15% of the largest size.", "series_in_r²SCAN": {"hydrostatic_pressure": {"volume_change_%": [-1.5, 0.0, 1.5], "pressure_GPa": [0.62, 0.0, -0.58], "lowest_form": {"mean_distance_from_Pt_to_its_4_nearest_O_Å": [2.073, 2.075, 2.077]}, "saddle": {"mean_distance_from_Pt_to_its_3_nearest_O_Å": [1.984, 1.985, 1.986]}, "barrier_eV": [1.079, 1.039, 0.999]}, "biaxial_strain_on_(0 0 1)": {"strain_%": [-2.0, -1.0, 0.0, 1.0, 2.0], "stress_GPa": [-1.6, -0.77, 0.0, 0.72, 1.4], "volume_change_per_unit_strain": 1.54, "lowest_form": {"mean_distance_from_Pt_to_its_4_nearest_O_Å": [2.071, 2.073, 2.075, 2.077, 2.078]}, "saddle": {"mean_distance_from_Pt_to_its_3_nearest_O_Å": [1.983, 1.984, 1.985, 1.987, 1.988]}, "barrier_eV": [1.137, 1.088, 1.039, 0.99, 0.941]}, "uniaxial_stress_along_[1 0 0]_unless_another_is_named": {"strain_%": [-1.0, 0.0, 1.0], "stress_GPa": [-0.51, 0.0, 0.51], "volume_change_per_unit_strain": 0.52, "lowest_form": {"direction": ["[0 1 0]", null, "[1 0 0]"], "mean_distance_from_Pt_to_its_4_nearest_O_Å": [2.075, 2.075, 2.076]}, "saddle": {"direction": ["[0 1 0]", null, "[1 0 0]"], "mean_distance_from_Pt_to_its_3_nearest_O_Å": [1.984, 1.985, 1.984]}, "barrier_eV": [1.081, 1.039, 1.033]}}, "run_times": ["r²SCAN relaxation and search for lower states of the perfect supercell, in the DFT code (126 atoms): 163 s on 8 vCPUs (AMD EPYC).", "r²SCAN relaxation and search for lower states, in the DFT code (127 atoms): 389 s on 8 vCPUs (AMD EPYC 9755).", "r²SCAN relaxations and searches for lower states under strain of the perfect supercell, in the DFT code, 4 runs (126 atoms): 282 to 510 s each on 8 vCPUs (AMD EPYC).", "r²SCAN relaxations and searches for lower states under strain, in the DFT code (127 atoms): 2,221 s on 8 vCPUs (AMD EPYC 9755).", "r²SCAN saddle search and search for lower states, in the DFT code (127 atoms): 1,346 s on 8 vCPUs (AMD EPYC 9755).", "r²SCAN saddle searches and searches for lower states under strain, in the DFT code (127 atoms): 3,481 s on 8 vCPUs (AMD EPYC 9755).", "HSE06 relaxation and search for lower states of the perfect supercell, in the DFT code (126 atoms): 28 s on one H200.", "HSE06 relaxation and search for lower states, in the DFT code (127 atoms): 35 s on one H100.", "HSE06 saddle search and search for lower states, in the DFT code (127 atoms): 48 s on one H100.", "PBEsol relaxation and search for lower states of the perfect supercell, in the DFT code (126 atoms): 83 s on 8 vCPUs (AMD EPYC).", "PBEsol relaxation and search for lower states, in the DFT code (127 atoms): 148 s on 8 vCPUs (AMD EPYC 9755).", "PBEsol saddle search and search for lower states, in the DFT code (127 atoms): 145 s on 8 vCPUs (AMD EPYC 9755)."]}